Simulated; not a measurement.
{"material": "rutile TiO₂ with 2 Ba for Ti and 2 O vacancies in 8 formula units, in the lowest arrangement found, stress-free", "wanted": "its energy against competing phases", "series": ["rutile TiO₂ with 2 M for Ti and 2 O vacancies in 8 formula units, in the lowest arrangement found, stress-free: M changes", "rutile TiO₂ with n times 1 Ba for Ti and 1 O vacancy, in the lowest arrangement found, stress-free: the share changes"], "method": "Plane-wave PAW DFT in VASP 6.6.1 (a patched build, r10 and r13), at 0 K and without spin, in a neutral periodic cell, Ti₆Ba₂O₁₄. It has a cutoff of 600 eV, mostly the GW potentials, a correction for Pulay stress, and 16 k-points, moved a quarter of a step off Γ. The learned potential PET-MAD relaxed all 96 distinct arrangements of the added and missing atoms. It then searched for distortions from 222 shaken starts, and PBEsol relaxed its lowest minimum. The arrangements had two searches, of which the second and longer favoured symmetric ones, and replaced the first only if PBEsol put it 3 meV per formula unit lower. As the cell repeats, its added Ba atoms form endless sheets of sites under 4.7 Å apart. Each functional relaxed the atoms and the lattice itself, and went on downhill wherever a vibration at Γ was unstable, alone or with a strain, whose stiffness was taken from the learned potential. So only distortions with this cell's period were tried. Since the functionals then had different forms of the rutile cell, PBEsol relaxed another functional's form too. That gave no minimum of this phase over 0.5 meV per formula unit below the one that each functional already had, which may be such a form itself. Each other phase has its own search and relaxations, in a cell and on a k-mesh of its own. The α-PbO₂-type and brookite cells had no test of their vibrations in DFT. HSE06's energies are for the r²SCAN+rVV10 structures, as PBEsol's on a fine k-mesh plus the hybrid's change from it on a coarse one.", "definitions": "A formula unit is that of the undoped host, TiO₂, with its share of any added or missing atoms. Energies have no zero-point or thermal part, and no surfaces. A cell's framework is the bonds of the cations on Ti's sites, up to 1.3 times each one's mean length. The cell counts as its phase while it keeps most of the ideal framework's bonds, gains few others, and keeps roughly its shape, so it may be tilted, distorted, or rebuilt around a dopant. Coordinations are Hoppe's effective ones.", "known_errors": ["Against measurements, where the first method is judged by marks that were set beforehand.", "The enthalpy from undoped rutile to anatase, brookite and α-PbO₂-type TiO₂, in r²SCAN+rVV10, PBEsol, the LDA and HSE06: 3 changes are off by 169%, 287%, 240% and 305% of their mean size (mark 50%); the sign is right in 0, 0, 0 and 0 of 3 (mark 100%). That misses.", "Every method here puts undoped anatase, brookite and α-PbO₂-type TiO₂ below rutile, though all three are measured to lie above it.", "In four cases, finer k-meshes moved these energies by up to 1.5 meV per formula unit (6% of that difference), and HSE06's by up to 4 meV (1% of that one).", "A doped cell is one arrangement, and not an average over them. So the arrangement, and the cell's shape, can decide the sign of a change, and of a trend with the share.", "The learned potential slightly favours polar forms. Of the first 135 cells that were searched again from another seed, two ended lower, by 1 and 4 meV per formula unit. "], "doubts": ["Some of these results are doubtful; see the notes after them."], "the anatase phase's energy over the rutile one's, in meV per formula unit": {"PBEsol": -153.2, "methods_agree_on_the_sign": "only one method"}, "the brookite phase's energy over the rutile one's, in meV per formula unit": {"PBEsol": -139.7, "methods_agree_on_the_sign": "only one method"}, "changes": {"from": "rutile TiO₂, stress-free", "the anatase phase's energy over the rutile one's, in meV per formula unit": {"PBEsol": -90.4, "methods_agree_on_the_sign": "only one method"}, "the brookite phase's energy over the rutile one's, in meV per formula unit": {"PBEsol": -98.4, "methods_agree_on_the_sign": "only one method"}}, "each_phase_in_r²SCAN+rVV10": {"rutile": {"no_value": {"LDA": "In the LDA it relaxed into another structure. Its framework lost 2 of its 42 bonds and gained 8, and its cell stretched 30% more one way than another.", "r²SCAN+rVV10": "It's a saddle, from which it falls into another structure."}, "space_group": "C2", "a_b_c_A": [4.951, 4.585, 3.394], "volume_per_formula_unit_A3": 37.19, "mean_bond_A_and_coordination": {"Ti": [1.876, 4.4], "Ba": [2.68, 7.5]}, "framework's_bonds": {"ideal": 42, "lost": 2, "new": 6}, "largest_shift_from_an_ideal_site_A": 1.04, "HSE06_gap_eV": 4.65}, "anatase": {"no_value": {"r²SCAN+rVV10": "In r²SCAN+rVV10 it relaxed into another structure. Its framework lost 0 of its 42 bonds and gained 8, and its cell stretched 29% more one way than another.", "HSE06": "In r²SCAN+rVV10 it relaxed into another structure. Its framework lost 0 of its 42 bonds and gained 8, and its cell stretched 29% more one way than another."}}, "α-PbO₂-type": {"no_value": "In the search with the learned potential it turned into another structure from every start, so DFT didn't relax it."}, "brookite": {"space_group": "Pc", "a_b_c_A": [10.072, 5.603, 5.74], "volume_per_formula_unit_A3": 40.35, "mean_bond_A_and_coordination": {"Ti": [1.871, 4.5], "Ba": [2.713, 6.2]}, "framework's_bonds": {"ideal": 42, "lost": 2, "new": 4}, "largest_shift_from_an_ideal_site_A": 1.26, "HSE06_gap_eV": 4.41}}, "notes_on_the_results": {"doubts": ["The rutile cell ends in another form in r²SCAN+rVV10 than in PBEsol, so their values are for different structures, in which some distances differ by about 0.9 Å or more, even at one volume.", "From some starts the learned potential relaxed the rutile cell into another structure, which it put about 433 meV per formula unit lower, so that cell is probably only metastable.", "The rutile cell is partly rebuilt, since in r²SCAN+rVV10 its framework has 6 bonds that the ideal phase lacks.", "The rutile cell is partly rebuilt, since in PBEsol its framework has 4 bonds that the ideal phase lacks.", "The rutile cell is at the edge of what counts as that phase, since in r²SCAN+rVV10 its bonds or its shape have changed by more than the search itself allowed.", "From some starts the learned potential relaxed the anatase cell into another structure, which it put about 201 meV per formula unit lower, so that cell is probably only metastable.", "The anatase cell is at the edge of what counts as that phase, since in PBEsol and the LDA its bonds or its shape have changed by more than the search itself allowed.", "From some starts the learned potential relaxed the brookite cell into another structure, which it put about 215 meV per formula unit lower, so that cell is probably only metastable.", "The brookite cell is partly rebuilt, since its framework has 4 bonds that the ideal phase lacks."]}, "run_times": ["a search with the learned potential PET-MAD, 4 runs (22 atoms): 338 to 412 s each on 16 vCPUs (AMD EPYC, Intel Xeon).", "a search with the learned potential PET-MAD, 4 runs (22 atoms): 288 to 618 s each on 32 vCPUs (AMD EPYC).", "PBEsol relaxation in VASP, 8 runs (22 atoms): 55 to 909 s each on 16 vCPUs (AMD EPYC, Intel Xeon).", "PBEsol forces on displaced atoms in VASP, 6 runs (22 atoms): 984 to 1,584 s each on 16 vCPUs (AMD EPYC, Intel Xeon).", "r²SCAN+rVV10 relaxation in VASP, 13 runs (22 atoms): 499 to 1,461 s each on 16 vCPUs (AMD EPYC, Intel Xeon).", "PBEsol permittivity and Born charges by perturbation theory in VASP, 3 runs (22 atoms): 779 to 1,301 s each on 16 vCPUs (AMD EPYC, Intel Xeon).", "r²SCAN+rVV10 forces on displaced atoms in VASP, 13 runs (22 atoms): 817 to 1,711 s each on 16 vCPUs (AMD EPYC, Intel Xeon).", "LDA relaxation in VASP, 4 runs (22 atoms): 131 to 1,228 s each on 16 vCPUs (AMD EPYC).", "r²SCAN+rVV10 relaxation under constant forces in VASP, 3 runs (22 atoms): 1,364 to 3,008 s each on 16 vCPUs (AMD EPYC, Intel Xeon).", "r²SCAN+rVV10 levels on a fine mesh in VASP (22 atoms): 725 s on 16 vCPUs (AMD EPYC).", "PBEsol relaxation under constant forces in VASP, 2 runs (22 atoms): 187 to 213 s each on 16 vCPUs (Intel Xeon).", "PBEsol levels on a fine mesh in VASP, 3 runs (22 atoms): 207 to 428 s each on 16 vCPUs (AMD EPYC, Intel Xeon).", "HSE06 single point in VASP, 2 runs (22 atoms): 488 to 890 s each on 32 vCPUs (AMD EPYC).", "dielectric-dependent hybrid single point in VASP (22 atoms): 804 s on 32 vCPUs (AMD EPYC).", "a relaxation with the learned potential PET-MAD, 3 runs (22 atoms): 29 to 44 s each on 8 vCPUs (Intel Xeon).", "LDA forces on displaced atoms in VASP, 2 runs (22 atoms): 206 to 810 s each on 16 vCPUs (AMD EPYC, Intel Xeon)."]}